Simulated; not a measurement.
{"conductor": "TiN (rock salt)", "boundary": "Σ3 (771)/(113)[1-10] asymmetric tilt boundary", "disorientation_deg": 60.0, "series": ["The resistance of grain boundaries in TiN (rock salt): the misorientation of the (111) twin, on other planes through [1-10]", "The resistance of the Σ3 (771)/(113)[1-10] asymmetric tilt boundary in cubic conductors"], "method": "Landauer transmission at zero bias between two semi-infinite perfect crystals, from plane-wave PAW DFT in our DFT code, in r²SCAN, PBEsol and LAK (the meta-GGA of Lebeda, Aschebrock and Kümmel), all on one structure. The junction's potential comes from a slab of 235 atoms, with about 15 Å or more of each crystal, k-points that span 57 Å or more, Fermi–Dirac occupations at 300 K and no search for lower electronic states. Each crystal's potential comes from a bulk run of its own. The plane waves fade out smoothly around 510 eV in r²SCAN, 480 eV in PBEsol and 570 eV in LAK. The conductance per area, G, is averaged over the electrons' energies at 300 K, with the atoms at rest, and is summed over 421 inequivalent k-points in r²SCAN, on a fixed mesh of 40×40. With G₁ and G₂ the perfect crystals' ballistic conductances, the specific resistance is 1/G − (1/G₁ + 1/G₂)/2, a formula that takes the arriving electrons' directions to be randomised. 1 fΩ m² is 10⁻¹⁵ Ω m². In r²SCAN, PBEsol and LAK we left out the program's second self-consistent run, at 300 K and on refined k-points.", "structure_found_by": "The clean boundary is flat, ordered and at 0 K. 1,313 trials on interatomic potentials, ranked by the learned potential PET-MAD, proposed its forms, at the crystal's own composition. r²SCAN relaxed the best in a periodic bicrystal, whose boundaries are about 13 Å apart, and this is the lowest that ended soundly, or the simplest that ties with it. It was then set between two perfect crystals at r²SCAN's lattice, which were held at the offset of that bicrystal's grains, and r²SCAN relaxed the 20 Å between them again, in a slab with about 7 Å or more of each.", "tests": "On 15 ordered grain boundaries in 11 conductors, 25 Å of each crystal in the slab changed the resistance by at most 0.5%. Relaxing a region about 10 Å thicker around each of those boundaries changed its resistance by at most 2%. As a second code, SIESTA with TBtrans repeated 200 of our smaller ordered boundaries in PBEsol, on the same structures and by the same formula. Of those, 95 had a guest, and 183 were drawn at random. It gave no result on 2 more. Our DFT code's whole resistance differed from SIESTA's by a median 1.3%, and by at most 20%.", "lab_check": "We found no usable measurement of the resistance of a boundary or fault in such a compound. On elemental metals' clean boundaries this method missed its lab check, as in earlier studies, since real polycrystals resisted up to several times as much.", "doubts": ["Some of these results are doubtful; see the notes after them."], "results": {"r²SCAN": {"specific_resistance_fOhm_m2": 1.26, "conductance_per_fOhm_m2": 0.486, "perfect_crystal's_ballistic_conductance_per_fOhm_m2": {"lower grain": 1.26, "upper grain": 1.24}, "percent_of_channels_reflected": {"lower grain": 61.6, "upper grain": 60.7}, "percent_that_must_reflect_for_want_of_a_channel_at_the_same_wavevector_of_this_cell": {"lower grain": 13.0, "upper grain": 11.0}, "change_in_the_resistance_on_every_other_k_point_percent": 0.5}, "PBEsol": {"specific_resistance_fOhm_m2": 1.21, "conductance_per_fOhm_m2": 0.4979, "perfect_crystal's_ballistic_conductance_per_fOhm_m2": {"lower grain": 1.26, "upper grain": 1.23}, "percent_of_channels_reflected": {"lower grain": 60.5, "upper grain": 59.7}, "percent_that_must_reflect_for_want_of_a_channel_at_the_same_wavevector_of_this_cell": {"lower grain": 13.0, "upper grain": 11.0}, "change_in_the_resistance_on_every_other_k_point_percent": 0.5}, "LAK": {"specific_resistance_fOhm_m2": 1.29, "conductance_per_fOhm_m2": 0.4789, "perfect_crystal's_ballistic_conductance_per_fOhm_m2": {"lower grain": 1.27, "upper grain": 1.24}, "percent_of_channels_reflected": {"lower grain": 62.2, "upper grain": 61.4}, "percent_that_must_reflect_for_want_of_a_channel_at_the_same_wavevector_of_this_cell": {"lower grain": 13.0, "upper grain": 11.0}, "change_in_the_resistance_on_every_other_k_point_percent": 0.4}}, "range_across_methods_as_percent_of_their_mean": 6.6, "resistivity_that_one_such_boundary_across_a_line_every_10_nm_would_add_uOhm_cm": {"r²SCAN": 12.6, "PBEsol": 12.1, "LAK": 12.9}, "copper_calculated_likewise": {"boundary": "Σ5 (210)[001] symmetric tilt boundary", "specific_resistance_fOhm_m2": {"r²SCAN": 0.142, "PBEsol": 0.14, "LAK": 0.146}, "this_boundary's_over_that": {"r²SCAN": 8.9, "PBEsol": 8.6, "LAK": 8.8}}, "the_boundary": {"about": "In r²SCAN, for the clean boundary in the periodic bicrystal. A bond joins unlike atoms within 2.64 Å. An atom is disturbed if its neighbours lie, as a root mean square, over a tenth of the shortest bond from their places in either grain.", "lattice_constants_A": [4.232, 4.232, 4.232], "energy_J_m2": 1.62, "excess_volume_A3_per_A2": 0.4, "repeat's_area_A2": 44.6, "the_boundary's_plane_is": "no mirror or glide plane", "disturbed_atoms_per_nm2": 51.6, "net_bonds_missing_per_nm2": 13.5, "shortest_distances_A": {"bicrystal": {"N–N": 2.57, "N–Ti": 1.97, "Ti–Ti": 2.88}, "bulk": {"N–N": 2.99, "N–Ti": 2.12, "Ti–Ti": 2.99}}}, "its_electrons": {"method": "r²SCAN", "percent_reflected_at_0.15_eV_below_the_Fermi_level_at_it_and_0.15_eV_above": [62, 61, 60], "least_and_most_Bader_charge_e": {"between_the_crystals": {"Ti": [1.47, 1.99], "N": [-1.86, -1.6]}, "in_the_lower_crystal": {"N": -1.83, "Ti": 1.83}}}, "structure": {"repeat_in_the_plane_A": [[2.9926, 0.0, 0.0], [-1.4963, 14.888, 0.0]], "lower_crystal": {"fills_the_heights_below_A": 4.452, "vectors_A": [[-2.9926, 0.0, 0.0], [-1.4963, -14.888, 0.0], [0.0, -4.2108, 0.4254]], "atoms_A": [["Ti", 0.0, 0.0, 7.536], ["N", 0.0, -1.805, 10.726]]}, "atoms_between_A": [["Ti", 1.496, 14.595, 4.581], ["N", 1.496, 12.484, 4.766], ["Ti", 1.496, 10.376, 4.972], ["N", 1.496, 8.268, 5.181], ["Ti", 1.496, 6.16, 5.381], ["N", 1.496, 4.059, 5.612], ["Ti", 1.496, 1.956, 5.824], ["N", 0.0, 14.741, 6.055], ["Ti", 0.0, 12.632, 6.253], ["N", 0.0, 10.526, 6.457], ["Ti", 0.0, 8.419, 6.654], ["N", 0.0, 6.311, 6.891], ["Ti", 0.0, 4.203, 7.089], ["N", 0.0, 2.112, 7.334], ["Ti", 0.0, 0.009, 7.537], ["N", 1.496, 12.786, 7.738], ["Ti", 1.496, 10.679, 7.938], ["N", 1.496, 8.565, 8.154], ["Ti", 1.496, 6.457, 8.394], ["N", 1.496, 4.356, 8.586], ["Ti", 1.496, 2.272, 8.848], ["N", 1.496, 0.167, 9.035], ["Ti", 0.0, 12.941, 9.21], ["N", 0.0, 10.818, 9.423], ["Ti", 0.0, 8.708, 9.647], ["N", 0.0, 6.614, 9.872], ["Ti", 0.0, 4.533, 10.102], ["N", 0.0, 2.43, 10.36], ["Ti", 0.0, 0.299, 10.531], ["N", 1.496, 13.068, 10.71], ["Ti", 1.496, 10.95, 10.898], ["N", 1.496, 8.88, 11.088], ["Ti", 1.496, 6.726, 11.31], ["N", 1.496, 4.693, 11.506], ["Ti", 1.496, 2.759, 11.867], ["N", 1.496, 0.407, 12.026], ["Ti", 0.0, 13.175, 12.22], ["N", 0.0, 11.069, 12.349], ["Ti", 0.0, 8.899, 12.619], ["N", 0.0, 2.538, 13.232], ["N", 1.496, 7.44, 13.282], ["Ti", 0.0, 0.581, 13.395], ["N", 1.496, 13.287, 13.621], ["Ti", 1.496, 11.131, 13.875], ["Ti", 0.0, 6.098, 14.0], ["N", 0.0, 9.734, 14.571], ["N", 1.496, 4.814, 14.579], ["Ti", 0.0, 3.374, 15.047], ["Ti", 0.0, 13.366, 15.121], ["Ti", 1.496, 8.382, 15.133], ["N", 0.0, 7.031, 15.791], ["N", 1.496, 2.143, 15.819], ["N", 1.496, 11.989, 15.839], ["Ti", 0.0, 10.655, 16.435], ["Ti", 0.0, 0.807, 16.44], ["Ti", 1.496, 5.677, 16.498], ["N", 0.0, 14.298, 17.031], ["N", 1.496, 9.31, 17.077], ["N", 0.0, 4.348, 17.086], ["Ti", 1.496, 12.947, 17.671], ["Ti", 1.496, 3.022, 17.718], ["Ti", 0.0, 7.952, 17.725], ["N", 0.0, 1.654, 18.335], ["N", 0.0, 11.582, 18.339], ["N", 1.496, 6.609, 18.378], ["Ti", 1.496, 0.295, 18.967], ["Ti", 0.0, 5.267, 19.019], ["Ti", 1.496, 10.227, 19.008], ["N", 1.496, 13.831, 19.607], ["N", 0.0, 8.868, 19.625], ["N", 1.496, 3.91, 19.647], ["Ti", 0.0, 2.549, 20.272], ["Ti", 0.0, 12.483, 20.265], ["Ti", 1.496, 7.523, 20.272], ["N", 1.496, 1.193, 20.894], ["N", 1.496, 11.13, 20.9], ["N", 0.0, 6.165, 20.918], ["Ti", 1.496, 4.808, 21.559], ["Ti", 0.0, 9.776, 21.537], ["Ti", 1.496, 14.736, 21.54], ["N", 0.0, 13.386, 22.178], ["N", 0.0, 3.454, 22.186], ["N", 1.496, 8.425, 22.188], ["Ti", 0.0, 7.063, 22.817], ["Ti", 1.496, 12.029, 22.8], ["Ti", 1.496, 2.099, 22.81], ["N", 0.0, 0.752, 23.456], ["N", 1.496, 5.716, 23.464], ["N", 0.0, 10.679, 23.456], ["Ti", 1.496, 9.324, 24.104], ["Ti", 0.0, 14.287, 24.096], ["Ti", 0.0, 4.362, 24.102]], "upper_crystal": {"fills_the_heights_above_A": 24.415, "vectors_A": [[2.9926, 0.0, 0.0], [-1.4963, 4.9627, 0.0], [-1.4963, 2.2558, 1.276]], "atoms_A": [["Ti", 0.0, -1.954, 17.715], ["N", 0.0, -3.759, 20.906]]}}, "notes_on_the_results": {"doubts": ["In the transmission's longer slab r²SCAN leaves a force of 0.32 eV/Å on a relaxed atom."]}, "run_times": ["r²SCAN relaxation between two leads, in our DFT code (158 atoms): 18 s on one H100.", "r²SCAN transmission in our DFT code (235 atoms): 198 s on one H100.", "PBEsol transmission in our DFT code (235 atoms): 159 s on one H100.", "LAK transmission in our DFT code (235 atoms): 205 s on one H100."]}